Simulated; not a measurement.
{"formula": "ZrPd5Sn", "space_group": "P4/mmm", "property": "Mössbauer parameters", "of": {"nucleus": "119Sn"}, "method": {"name": "r²SCAN", "program": "dft", "known_error": "In our tests its isomer shifts missed 27 measured ones by 0.12 mm/s on average, and its splittings were typically a quarter off, and too large for tin(II)."}, "notes": ["The parameters are for atoms at rest. Velocities are for the γ ray of 23.87 keV. The splitting has the sign of eQVzz, for the excited level's tabulated quadrupole moment Q of −132 mb (Stone, IAEA, INDC(NDS)-0833, 2021).", "The isomer shift is against CaSnO₃ or SnO₂, from the density at the nucleus by a straight line that is fitted to the measured shifts of 27 sites. How well it ranks similar crystals hasn't been tested.", "Spin–orbit coupling is left out, which can move the gradients at and beside Sn. In our tests it moved some heavy elements' by next to nothing, and Bi's in Bi₂Se₃ by over half."], "structure": {"cell": {"a": 4.049, "c": 7.403}, "sites": [["Zr", "1a", 0, 0, 0], ["Pd", "1c", 0.5, 0.5, 0], ["Pd", "4i", 0, 0.5, 0.2623], ["Sn", "1d", 0.5, 0.5, 0.5]], "relaxed_in": "r²SCAN", "starting_structure": "a calculated one from the Alexandria database"}, "values": {"sites": {"Sn": {"isomer_shift_mm_per_s": 1.66, "quadrupole_splitting_mm_per_s": 0.29, "Vzz_1e21_V_per_m2": -3.45, "asymmetry": 0, "Vzz_axis": "along c"}}}, "ground_state": {"method": "r²SCAN", "program": "dft", "energy_above_hull_meV_per_atom": 30, "magnetic_order": "none"}, "notes_on_the_results": {"notes": ["By Löwdin's projections, Sn's valence shell holds 1.39 s and 2.82 p electrons, of which the p orbital along the axis of Vzz holds 0.95 electrons, and the two across it 0.93 each on average. These counts move charge from anions to cations, so they compare only between sites with like neighbours, and to about 0.03 electron. In our tests an imbalance of under 0.2 electron followed the gradient poorly. In a few test crystals an s electron was worth about +3.6 mm/s of shift, and a p electron −0.4."]}, "run_times": {"this_property": ["r²SCAN single point with electric field gradients (7 atoms, 3,136 k-points): 14 s on 16 vCPUs (AMD EPYC).", "r²SCAN single point with electric field gradients (7 atoms, 1,452 k-points): 22 s on 4 vCPUs (AMD EPYC).", "r²SCAN single point (7 atoms, 720 k-points): 20 s on 4 vCPUs (AMD EPYC).", "Together these used 6.5 vCPU-minutes."]}}